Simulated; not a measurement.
{"material": "amorphous W₇₉Ta₂₁", "nominal_atomic_percent": {"Ta": 21.0, "W": 79.0}, "how_its_cells_were_made": "The learned potential PET-MAD-S 1.6 cooled 6 melts of about 99 atoms (starting temperature 3300 to 3700 K) at 27 to 260 K/ps, with its pressure corrected to DFT's, to 45% of their starting temperature, and then to 300 K in a few ps. VASP, in r²SCAN at one k-point, without spin, then relaxed each glass's atoms and volume at 0 K. So fast a quench leaves more disorder than a real glass has, and the composition may really crystallise or unmix.", "cell": "Number 5 of 5. One cell's values scatter about the glass's.", "atoms_in_the_cell": {"Ta": 20, "W": 77}, "structure": {"method": "A learned potential's quench, relaxed in r²SCAN by VASP.", "cubic_cell_side_angstrom": 11.803, "positions_angstrom": {"Ta": [[2.47, 4.69, 11.28], [7.33, 1.05, 6.5], [6.56, 2.56, 4.12], [8.42, 5.93, 8.06], [5.34, 6.14, 6.92], [1.1, 6.21, 9.56], [9.23, 0.38, 8.92], [4.28, 9.8, 10.13], [3.09, 9.73, 4.76], [8.26, 10.66, 1.78], [7.44, 0.42, 11.4], [5.02, 7.7, 4.55], [1.49, 3.2, 8.98], [8.9, 3.34, 10.51], [5.86, 1.06, 2.03], [3.04, 4.94, 5.07], [2.35, 7.38, 6.8], [9.72, 7.22, 3.31], [6.73, 1.86, 9.06], [5.09, 7.58, 0.48]], "W": [[11.64, 8.55, 10.87], [8.34, 2.14, 1.89], [7.32, 7.4, 2.11], [4.58, 0.63, 4.99], [7.12, 9.05, 11.42], [10.81, 3.18, 1.96], [10.17, 1.04, 0.2], [11.14, 10.59, 1.17], [0.41, 9.76, 6.14], [11.19, 1.93, 9.47], [9.47, 2.58, 4.72], [1.6, 0.47, 4.87], [10.86, 4.51, 8.56], [1.7, 1.79, 11.53], [2.02, 10.35, 0.24], [0.9, 4.97, 6.66], [5.0, 3.08, 6.54], [4.52, 8.9, 7.57], [3.93, 2.84, 0.86], [9.51, 7.99, 0.57], [4.12, 2.72, 9.56], [3.95, 5.57, 2.11], [7.88, 0.07, 4.14], [1.58, 9.31, 9.0], [7.78, 9.05, 4.28], [1.13, 1.24, 2.15], [9.07, 2.86, 7.65], [10.47, 0.61, 3.1], [7.09, 8.35, 6.98], [2.65, 2.11, 6.72], [10.7, 9.89, 8.33], [5.23, 10.41, 0.79], [7.53, 6.07, 11.13], [1.74, 4.04, 2.14], [7.63, 6.55, 5.17], [6.2, 7.52, 9.42], [3.31, 4.81, 8.08], [8.45, 4.64, 3.52], [2.49, 0.35, 9.42], [6.32, 4.3, 1.77], [0.12, 5.99, 0.86], [0.17, 7.47, 4.99], [11.49, 5.21, 3.58], [7.37, 4.08, 6.19], [5.0, 5.23, 11.12], [3.7, 7.05, 9.43], [5.59, 10.24, 3.31], [11.62, 3.87, 11.27], [4.84, 0.42, 7.98], [8.86, 8.21, 9.36], [6.4, 2.98, 11.45], [3.49, 2.56, 3.7], [6.82, 10.52, 8.81], [3.4, 11.78, 2.47], [9.38, 10.3, 10.87], [11.57, 2.58, 6.69], [0.12, 11.33, 10.46], [5.6, 5.06, 4.22], [10.06, 5.29, 5.82], [10.35, 9.89, 4.01], [0.52, 0.19, 7.76], [2.87, 10.87, 7.09], [10.4, 0.37, 5.89], [11.29, 7.29, 7.94], [9.18, 5.07, 1.06], [4.52, 0.68, 11.16], [6.21, 4.5, 8.9], [9.64, 8.04, 6.19], [10.17, 6.14, 10.47], [2.3, 7.66, 11.73], [1.1, 10.34, 3.14], [0.33, 8.24, 1.97], [8.65, 10.42, 6.61], [3.36, 8.83, 2.18], [0.74, 2.96, 4.38], [5.86, 10.46, 5.93], [2.09, 6.91, 3.33]]}}, "density": {"method": "The volume that VASP's r²SCAN gave after the learned potential's quench.", "known_error": "Against 31 measured amorphous metals it was 3% high on average, and its root-mean-square error in a change was 9%.", "g_per_cm3": 17.9}, "resistivity": {"method": "Calculated by the Kubo–Greenwood formula, in r²SCAN without spin, by our plane-wave PAW DFT code, at 500 eV on a shifted 3×3×3 mesh. The formula's delta function is broadened to a half-width of 0.1 eV at 1/e of its height. The conductivity is averaged over the axes. The structure is VASP's relaxed one, with no thermal motion, so the temperature enters only by the Fermi function. Spin–orbit coupling, localisation beyond the cell, and a real sample's impurities, voids and surfaces are left out.", "known_error": "It narrowly missed our bar on 93 measured amorphous metals with under 40% of Mn, Fe and Co. It was about 10% low on average, and the root-mean-square error of the logarithm was 26% (32% among films), against 53% for one constant. By a split made afterwards, the 71 that are based on transition metals give 21% against 28%, with 83% of clearly different pairs in the right order, where our bar is 85%. All ten that measure over 300 µΩ cm came out at 0.4 to 0.7 of that. Only one of the 93 held nitrogen, and none was a boride or phosphide of an early transition metal.", "cautions": ["Some of these results are doubtful; see the notes after them."], "at_300_k_microohm_cm": 137.0, "at_other_broadenings_microohm_cm": {"0.05 eV": 142.0, "0.2 eV": 135.0, "0.4 eV": 132.0}, "notes_on_the_results": {"cautions": ["In this cell, the program found no broadening at which the conductivity is level at 300 K.", "Among the checked alloys that were calculated at 100 to 200 µΩ cm, one constant did as well as this method (22%), so a small difference from another such alloy may not be real."]}}, "density_of_states": {"method": "Our sums over the same levels, in r²SCAN without spin, by our plane-wave PAW DFT code, each broadened by exp(−x²/s²) with s = 0.15 eV, and counting both spins.", "known_error": "It wasn't checked against measurements. A measured Sommerfeld coefficient is larger than the bare one, by the electrons' coupling to vibrations and spins.", "at_the_fermi_level_per_ev_and_atom": 0.69}, "run_times": ["r²SCAN ground state and Kubo–Greenwood sums in our DFT code (97 atoms): 277 s on 16 vCPUs (AMD EPYC)."]}